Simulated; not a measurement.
{"formula": "La3Y13O24", "space_group": "C2", "property": "electronic permittivity and Born charges", "method": {"name": "HSE06 perturbation theory, with the ions held, on the structure from r²SCAN", "program": "dft", "known_error": "In our tests of HSE06 on 19 crystals without moments, the electronic permittivity was typically 2% from the measured one, and at worst 35% too low."}, "notes": ["The indices and the reflectance, at normal incidence, hold well below the gap and above the vibrations, and the polarisability is by Clausius and Mossotti's relation. A single permittivity is a mean over directions, and the single index and the reflectance follow from the mean electronic permittivity. The principal indices are listed lowest first, and the birefringence is their spread.", "Tensors have x along a and y in the plane of a and b, and a Born tensor is that of the atom at its site's listed position, with a row for each direction of the field. An element's sites are numbered in the structure's order.", "The structure's stability wasn't tested in HSE06.", "The remaining notes are on the crystal's structure and ground state.", "The gap in r²SCAN is typically 20 to 30% too narrow, by our tests."], "structure": {"cell": {"a": 15.157, "b": 10.759, "c": 10.746, "beta": 134.78}, "sites": [["La", "2a", 0, 0, 0], ["La", "4c", 0.2199, 0.5264, 0.9707], ["Y", "2a", 0, 0.4899, 0], ["Y", "2b", 0, 0.0599, 0.5], ["Y", "2b", 0, 0.5624, 0.5], ["Y", "4c", 0.0048, 0.7742, 0.2538], ["Y", "4c", 0.0065, 0.2806, 0.2618], ["Y", "4c", 0.2191, 0.0282, 0.4716], ["Y", "4c", 0.2476, 0.7792, 0.7123], ["Y", "4c", 0.2492, 0.2751, 0.7792], ["O", "4c", 0.0971, 0.406, 0.7005], ["O", "4c", 0.0968, 0.6467, 0.9926], ["O", "4c", 0.098, 0.9076, 0.4873], ["O", "4c", 0.1056, 0.153, 0.2232], ["O", "4c", 0.1229, 0.1422, 0.771], ["O", "4c", 0.1275, 0.9043, 0.9759], ["O", "4c", 0.1298, 0.636, 0.478], ["O", "4c", 0.131, 0.4204, 0.2822], ["O", "4c", 0.1329, 0.3649, 0.0162], ["O", "4c", 0.134, 0.6855, 0.7497], ["O", "4c", 0.1421, 0.1761, 0.5242], ["O", "4c", 0.1487, 0.8749, 0.2736]], "relaxed_in": "r²SCAN", "starting_structure": "a guess, made by putting other elements into another crystal's structure, and relaxing or resizing it with learned potentials"}, "values": {"electronic_permittivity": 3.6, "refractive_index": 1.9, "principal_refractive_indices": [1.896, 1.897, 1.899], "birefringence": 0.003, "reflectance_below_the_gap": 0.096, "electronic_polarisability_Å3_per_formula_unit": 68.9, "electronic_permittivity_tensor": [[3.6, 0, 0], [0, 3.59, 0], [0, 0, 3.6]], "born_charges_e": [{"site": "La1", "mean": 3.92, "tensor": [[3.6, 0, -0.21], [0, 3.85, 0], [-0.14, 0, 4.32]]}, {"site": "La2", "mean": 3.9, "tensor": [[3.82, -0.39, 0.04], [-0.37, 4.12, 0.34], [0.03, 0.3, 3.77]]}, {"site": "Y1", "mean": 3.58, "tensor": [[4.0, 0, -0.11], [0, 3.43, 0], [-0.17, 0, 3.32]]}, {"site": "Y2", "mean": 3.59, "tensor": [[3.98, 0, -0.13], [0, 3.45, 0], [-0.18, 0, 3.34]]}, {"site": "Y3", "mean": 3.58, "tensor": [[3.29, 0, -0.18], [0, 3.45, 0], [-0.12, 0, 4.0]]}, {"site": "Y4", "mean": 3.73, "tensor": [[3.3, 0.63, 0.04], [0.62, 3.7, -0.05], [-0.03, -0.11, 4.18]]}, {"site": "Y5", "mean": 3.74, "tensor": [[4.2, 0.06, -0.03], [-0.05, 3.72, -0.65], [0.02, -0.61, 3.32]]}, {"site": "Y6", "mean": 3.59, "tensor": [[3.46, 0.21, -0.03], [0.24, 3.83, -0.27], [-0.05, -0.24, 3.47]]}, {"site": "Y7", "mean": 3.59, "tensor": [[3.69, 0.27, 0.21], [0.23, 3.42, 0.24], [0.24, 0.23, 3.66]]}, {"site": "Y8", "mean": 3.61, "tensor": [[3.62, 0.28, 0.15], [0.23, 3.55, 0.24], [0.15, 0.28, 3.66]]}, {"site": "O1", "mean": -2.46, "tensor": [[-2.24, 0.02, 0], [0.03, -2.69, 0.15], [-0.04, 0.26, -2.44]]}, {"site": "O2", "mean": -2.45, "tensor": [[-2.47, -0.22, -0.03], [-0.14, -2.69, -0.05], [0.01, -0.04, -2.2]]}, {"site": "O3", "mean": -2.41, "tensor": [[-2.31, 0.31, -0.05], [0.24, -2.65, 0.02], [0, -0.02, -2.26]]}, {"site": "O4", "mean": -2.49, "tensor": [[-2.31, 0.02, 0], [-0.01, -2.76, -0.36], [-0.05, -0.39, -2.4]]}, {"site": "O5", "mean": -2.48, "tensor": [[-2.32, 0.17, -0.21], [0.17, -2.32, 0.26], [-0.19, 0.19, -2.81]]}, {"site": "O6", "mean": -2.56, "tensor": [[-2.93, -0.12, -0.19], [-0.18, -2.41, -0.21], [-0.2, -0.19, -2.34]]}, {"site": "O7", "mean": -2.42, "tensor": [[-2.68, 0.13, -0.18], [0.21, -2.26, 0.16], [-0.13, 0.11, -2.31]]}, {"site": "O8", "mean": -2.43, "tensor": [[-2.3, -0.09, -0.15], [-0.13, -2.26, -0.22], [-0.2, -0.15, -2.72]]}, {"site": "O9", "mean": -2.45, "tensor": [[-2.31, -0.1, 0.14], [-0.14, -2.33, 0.14], [0.21, 0.14, -2.72]]}, {"site": "O10", "mean": -2.46, "tensor": [[-2.72, -0.16, 0.23], [-0.15, -2.34, 0.14], [0.14, 0.12, -2.31]]}, {"site": "O11", "mean": -2.44, "tensor": [[-2.27, 0.09, 0.15], [0.15, -2.35, -0.21], [0.23, -0.18, -2.7]]}, {"site": "O12", "mean": -2.45, "tensor": [[-2.66, 0.19, 0.23], [0.2, -2.37, -0.13], [0.16, -0.05, -2.32]]}]}, "ground_state": {"method": "r²SCAN", "program": "dft", "energy_above_hull_meV_per_atom": 17, "magnetic_order": "none"}, "run_times": {"this_property": ["HSE06 single point (40 atoms, 4 k-points): 34 s on 16 vCPUs (AMD EPYC).", "HSE06 DFPT permittivity and Born charges with their ground state (40 atoms, 4 k-points, further k-points of its own for the field's response): 2.6 min on 16 vCPUs (AMD EPYC).", "Together these used 51 vCPU-minutes."]}}